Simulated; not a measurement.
{"formula": "Li2Ti6O13", "space_group": "C2/m", "property": "electronic permittivity and Born charges", "method": {"name": "HSE06 perturbation theory, with the ions held, on the structure from r²SCAN", "program": "dft", "known_error": "In our tests of HSE06 on 19 crystals without moments, the electronic permittivity was typically 2% from the measured one, and at worst 35% too low."}, "notes": ["The indices and the reflectance, at normal incidence, hold well below the gap and above the vibrations, and the polarisability is by Clausius and Mossotti's relation. A single permittivity is a mean over directions, and the single index and the reflectance follow from the mean electronic permittivity. The principal indices are listed lowest first, and the birefringence is their spread.", "Tensors have x along a and y in the plane of a and b, and a Born tensor is that of the atom at its site's listed position, with a row for each direction of the field. An element's sites are numbered in the structure's order.", "The structure's stability wasn't tested in HSE06.", "The remaining notes are on the crystal's structure and ground state.", "In a wide-gap oxide of Ti, V, Nb, Ta, Mo or W, the gap in r²SCAN is typically 0 to 15% below the measured edge of absorption, by our tests."], "values": {"electronic_permittivity": 4.24, "refractive_index": 2.06, "principal_refractive_indices": [1.941, 2.058, 2.171], "birefringence": 0.229, "reflectance_below_the_gap": 0.12, "electronic_polarisability_Å3_per_formula_unit": 32.2, "electronic_permittivity_tensor": [[3.77, 0, 0.07], [0, 4.23, 0], [0.07, 0, 4.71]], "born_charges_e": [{"site": "Li", "mean": 1.15, "tensor": [[1.67, 0, -0.03], [0, 0.74, 0], [-0.07, 0, 1.05]]}, {"site": "Ti1", "mean": 6.3, "tensor": [[6.03, 0, 0.78], [0, 6.16, 0], [-0.1, 0, 6.7]]}, {"site": "Ti2", "mean": 4.76, "tensor": [[2.75, 0, 0.44], [0, 5.04, 0], [0.5, 0, 6.48]]}, {"site": "Ti3", "mean": 5.0, "tensor": [[4.26, 0, -0.76], [0, 5.2, 0], [0.05, 0, 5.55]]}, {"site": "O1", "mean": -3.27, "tensor": [[-6.33, 0, -2.66], [0, -0.86, 0], [-2.13, 0, -2.61]]}, {"site": "O2", "mean": -2.48, "tensor": [[-2.09, 0, -0.83], [0, -1.08, 0], [-0.72, 0, -4.26]]}, {"site": "O3", "mean": -2.36, "tensor": [[-1.59, 0, 0.2], [0, -0.99, 0], [-0.04, 0, -4.49]]}, {"site": "O4", "mean": -2.75, "tensor": [[-3.04, 0, 2.18], [0, -1.09, 0], [2.32, 0, -4.11]]}, {"site": "O5", "mean": -2.64, "tensor": [[-1.58, 0, -0.17], [0, -4.32, 0], [-0.08, 0, -2.02]]}, {"site": "O6", "mean": -2.52, "tensor": [[-1.38, 0, 0.04], [0, -4.19, 0], [-0.13, 0, -1.97]]}, {"site": "O7", "mean": -2.84, "tensor": [[-1.86, 0, -0.51], [0, -5.04, 0], [-0.66, 0, -1.62]]}]}, "structure": {"cell": {"a": 15.377, "b": 3.743, "c": 9.163, "beta": 99.5}, "sites": [["Li", "4i", 0.049, 0, 0.7527], ["Ti", "4i", 0.115, 0, 0.0939], ["Ti", "4i", 0.167, 0, 0.4354], ["Ti", "4i", 0.2295, 0, 0.7711], ["O", "2a", 0, 0, 0], ["O", "4i", 0.0736, 0, 0.2879], ["O", "4i", 0.1292, 0, 0.6129], ["O", "4i", 0.1584, 0, 0.9049], ["O", "4i", 0.2389, 0, 0.2432], ["O", "4i", 0.2958, 0, 0.5725], ["O", "4i", 0.3531, 0, 0.8878]], "relaxed_in": "r²SCAN", "starting_structure": "a measured one from the Crystallography Open Database"}, "ground_state": {"method": "r²SCAN", "program": "dft", "energy_above_hull_meV_per_atom": 27, "magnetic_order": "none"}, "run_times": {"this_property": ["HSE06 single point (21 atoms, 10 k-points): 9 s on 16 vCPUs (AMD EPYC).", "HSE06 DFPT permittivity and Born charges with their ground state (21 atoms, 10 k-points, further k-points of its own for the field's response): 85 s on 16 vCPUs (AMD EPYC).", "Together these used 25 vCPU-minutes."]}}